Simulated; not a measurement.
{"formula": "Cs2CuCl4", "space_group": "Pnma", "property": "the elastic constants, and the bulk, shear and Young's moduli", "method": {"name": "small strains, starting from the crystal as relaxed in rVV10", "program": "VASP 6.6.1", "run_in": "rVV10", "as_run": ["VASP strained the relaxed crystal, in rVV10."], "in_general": "The cell is strained slightly along each independent direction, its atoms are relaxed, and the elastic constants are read from the stresses, in the ground state's own method and magnetic order. The moduli are Hill's means for a dense polycrystal at 0 K. They say how a perfect crystal gives at first, and nothing of when it yields or breaks. Our DFT code, VASP or ABINIT gives the forces and stresses, and our own scripts fit the constants to them. Outside our DFT code they also relax the atoms, and they correct VASP's stress for its cutoff."}, "notes": ["VASP strained the relaxed crystal, in rVV10."], "caution": "Some of these results are doubtful; see the notes after them.", "structure": {"cell": {"a": 9.697, "b": 7.499, "c": 12.229}, "sites": [["Cs", "4c", 0.0092, 0.25, 0.1687], ["Cs", "4c", 0.1323, 0.25, 0.606], ["Cu", "4c", 0.2298, 0.25, 0.9189], ["Cl", "4c", -0.001, 0.25, 0.8776], ["Cl", "4c", 0.3501, 0.25, 0.0792], ["Cl", "8d", 0.2062, 0.0201, 0.3571]], "relaxed_in": "rVV10", "starting_structure": "a measured one from the Crystallography Open Database"}, "values": {"bulk_modulus_in_GPa": null, "shear_modulus_in_GPa": null, "Young's_modulus_in_GPa": null}, "notes_on_the_results": {"notes": ["Stiffness: no reliable result. The energy jumps in a strained cell, as it does where the electrons end in another state, so the stresses give no reliable elastic constants.", "A linear fit to the stresses all the same gives, in GPa, C₁₁ = 31.0, C₁₂ = 9.0, C₁₃ = 14.2, C₂₂ = 24.5, C₂₃ = 10.7, C₃₃ = 30.0, C₄₄ = 1.4, C₅₅ = 2.6, C₆₆ = 4.3 (atoms relaxed under strains of about 1%, x along a and y in the plane of a and b). Hill's mean of those gives a bulk modulus of 16.8 GPa and a shear modulus of 4.1 GPa. These numbers may be far off, and don't count as results."]}, "run_times": {"this_calculation": ["The learned potential PET-OMat, finite-difference Hessian to precondition DFT's relaxation, 7 runs (28 atoms): 11 to 13 s each on 4 vCPUs, summing to 83 s.", "VASP, rVV10 relaxation in a fixed cell for the elastic constants, 7 runs (28 atoms, 240 k-points, spin-polarised): from 51 min (3 steps) to 8.6 h (4 steps) on 32 vCPUs, summing to 25 h.", "VASP, rVV10 single point for the elastic constants (28 atoms, 240 k-points, spin-polarised): 29 min on 32 vCPUs (AMD EPYC).", "Together these used 813 vCPU-hours."]}}